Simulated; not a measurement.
{"formula": "KSrBe2(BO3)2F", "space_group": "P6_3/m", "property": "quasiparticle band gap", "method": {"name": "G₀W₀ from r²SCAN, without phonons or spin–orbit coupling, but for the values that name the coupling", "program": "dft", "known_error": "In our tests on 11 crystals to which it gave over 7 eV, G₀W₀ from r²SCAN missed the measured band gap by 0.45 eV on average and by up to 0.9, and was too wide in all five oxides and too narrow in three of four fluorides."}, "notes": ["For the gap with spin–orbit coupling, each band edge is moved as the coupling moves it in r²SCAN.", "Excitons absorb light below this gap: by some tens of meV in a covalent semiconductor, by up to several tenths of an eV in an oxide, and by 1 to 4 eV where molecular ions or separate groups, such as NO₂⁻ or VO₄³⁻, hold them.", "The DFT code gives the quasiparticle levels, and our own scripts extrapolate them in plane waves and k-points and interpolate them onto a denser mesh of k-points."], "values": {"band_gap_eV": 8.26, "gap_type": "indirect", "valence_top_at": "M", "conduction_bottom_at": "Γ", "least_direct_gap_eV": 8.47, "least_direct_gap_at": "Γ", "numerical_error_eV": 0.12, "quasiparticle_weight_at_valence_top": 0.81, "quasiparticle_weight_at_conduction_bottom": 0.88, "gap_between_the_same_states_in_r²SCAN_eV": 5.52, "gap_between_the_same_states_with_bare_exchange_eV": 15.2, "band_gap_with_spin_orbit_eV": 8.26, "least_direct_gap_with_spin_orbit_eV": 8.47}, "structure": {"cell": {"a": 4.773, "c": 15.068}, "sites": [["K", "2a", 0, 0, 0.25], ["Sr", "2b", 0, 0, 0], ["Be", "4f", "1/3", "2/3", 0.1385], ["B", "4f", "1/3", "2/3", 0.6121], ["O", "12i", 0.0214, 0.411, 0.6103], ["F", "2c", "1/3", "2/3", 0.25]], "relaxed_in": "r²SCAN", "starting_structure": "a measured one from the Crystallography Open Database"}, "ground_state": {"method": "r²SCAN", "program": "dft", "energy_above_hull_meV_per_atom": 4, "band_gap_eV": 5.52, "magnetic_order": "none"}, "notes_on_the_results": {"notes": ["On 16 k-points, with the screening and the empty bands cut off at 100 eV, G₀W₀'s gap is an unconverged 7.52 eV. Extrapolating the mesh, from 9 and 16 points, changes that by −0.02 eV. Extrapolating the basis, by runs with harder PAW files and cutoffs of up to 260 eV on a coarser mesh, and by a remainder that is fitted to higher cutoffs in small cells, changes it by +0.76 eV. The numerical error is about ±0.12 eV, mostly from the basis.", "Leaving out phonons usually makes so wide a gap wider than the real one, but G₀W₀ itself can fall short here, and the two errors then partly cancel: against measured gaps with the phonons' narrowing removed, G₀W₀ from r²SCAN was 0.3 eV too narrow in MgO and 0.9 in LiF.", "Spin–orbit coupling changes r²SCAN's gap by under 0.02 eV."]}, "run_times": {"this_property": ["G₀W₀@r²SCAN quasiparticle energies with their ground state, 5 runs (26 atoms): from 22 s (9 k-points, 747 bands, 100 eV screening cutoff) to 59 s (4 k-points, 1,507 bands, 165 eV screening cutoff) on 4 vCPUs (Intel Xeon), summing to 3.7 min.", "G₀W₀@r²SCAN quasiparticle energies with their ground state (26 atoms, 4 k-points, 2,906 bands, 260 eV screening cutoff): 56 s on 16 vCPUs (Intel Xeon).", "r²SCAN single point with band energies (26 atoms, 50 k-points, bands at 4 k-points): 11 s on 4 vCPUs (Intel Xeon).", "r²SCAN+SOC single point with band energies (26 atoms, 50 k-points, with a search for the band edges over many further k-points): 19 s on 16 vCPUs (Intel Xeon).", "Together these used 35 vCPU-minutes."]}}